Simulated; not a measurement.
{"formula": "MnNiRhZn", "space_group": "F-43m", "property": "Bader charges", "method": {"name": "r²SCAN, with Bader's analysis of the density", "program": "our DFT code", "known_error": "In our tests on over 100 crystals, our DFT code's and VASP's mean charges of an element differed by 0.01 e in the median, and by about 0.3 e at most, in perchlorates, where our DFT code's match a calculation with all the electrons."}, "notes": ["A Bader charge is not an oxidation state: in a salt it's usually smaller, and in an alloy it also counts how the atoms share the space.", "Our own script averages the atoms' charges, and gives any maximum of the density on a bond between two like atoms of a non-metal or metalloid to those atoms.", "Electrons between the atoms, as in an electride, count as an atom's unless the density has a maximum there.", "The remaining notes are on the crystal's structure and ground state.", "r²SCAN can give a metal moments that are too large, or that the real one lacks, and can choose the wrong order."], "values": {"mean_charges_e": {"Mn": 0.75, "Ni": -0.23, "Rh": -0.82, "Zn": 0.3}, "mean_basin_volumes_Å3": {"Mn": 10.5, "Ni": 12.6, "Rh": 17.1, "Zn": 11.1}}, "structure": {"cell": {"a": 5.896}, "sites": [["Mn", "4a", 0, 0, 0], ["Ni", "4c", 0.25, 0.25, 0.25], ["Rh", "4d", 0.75, 0.75, 0.75], ["Zn", "4b", 0.5, 0.5, 0.5]], "relaxed_in": "r²SCAN", "starting_structure": "a calculated one from the Alexandria database"}, "ground_state": {"method": "r²SCAN", "program": "our DFT code", "energy_above_hull_meV_per_atom": 8, "magnetic_order": "ferromagnetic"}, "run_times": {"this_property": ["Our DFT code, r²SCAN single point with Bader charges (4 atoms, 16×16×16 k-mesh, spin-polarised): 66 s on 4 vCPUs (AMD EPYC)."]}}